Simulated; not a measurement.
{"formula": "TlPbO(AsO4)", "space_group": "C2/c", "property": "relaxed structure and formation energy", "method": {"name": "r²SCAN", "program": "dft", "known_error": "On oxides and halides in our tests, it missed measured formation enthalpies by 0.07 eV per atom and volumes by 1% on average. Its competing phases and elements may have used any of our builds. Put on one zero, their energies agreed within 0.13 meV per atom in nine of ten, but about one magnetic run in fifty ended in another state."}, "notes": ["A learned potential took the relaxation's first steps, and DFT finished it. No distortion of lower symmetry was looked for, except any that an order of spins or orbitals brings, so the crystal may be unstable against one.", "The values with spin–orbit coupling rest on a further run, with no atom moved. All the others leave it out. In our tests on four compounds of Pb, formation energies lay 0.12 eV per atom below measured enthalpies on average without the coupling, and 0.03 below with it.", "The hull is built from a list of measured and predicted phases of these elements, in the same method. Most of those were relaxed by a learned potential and then loosely by DFT, which in a few left the potential's cell as it was.", "Without spin–orbit coupling, which lowers free atoms of Tl, Pb, Bi and Po, the cohesive energy is too high.", "A label such as O1 counts that element's sites, in the structure's order.", "Our list of phases has no other structure of this formula, so none was compared.", "The gap in r²SCAN is typically 20 to 30% too narrow, by our tests."], "structure": {"cell": {"a": 7.133, "b": 10.017, "c": 7.215, "beta": 112.19}, "sites": [["Tl", "4a", 0, 0, 0], ["Pb", "4e", 0, 0.327, 0.25], ["As", "4e", 0, 0.6789, 0.25], ["O", "4e", 0, 0.095, 0.25], ["O", "8f", 0.1153, 0.223, 0.6296], ["O", "8f", 0.1642, 0.4178, 0.9308]], "relaxed_in": "r²SCAN", "before_relaxation": {"source": "a calculated one from the Alexandria database", "space_group": "C2/c", "cell": {"a": 7.262, "b": 10.105, "c": 7.337, "beta": 111.93}, "sites": [["Tl", "4a", 0, 0, 0], ["Pb", "4e", 0, 0.3275, 0.25], ["As", "4e", 0, 0.6777, 0.25], ["O", "4e", 0, 0.0947, 0.25], ["O", "8f", 0.1155, 0.2235, 0.6284], ["O", "8f", 0.1626, 0.4212, 0.9301]]}}, "values": {"formation_energy_eV_per_atom": -1.243, "energy_above_hull_meV_per_atom": 0, "cohesive_energy_eV_per_atom": 3.99, "band_gap_eV": 2.78, "gap_is_direct": false, "least_direct_gap_eV": 2.88, "density_g_per_cm3": 7.88, "volume_Å3_per_atom": 14.92, "magnetic_order": "none", "formation_energy_with_spin_orbit_eV_per_atom": -1.187, "band_gap_with_spin_orbit_eV": 2.74, "least_direct_gap_with_spin_orbit_eV": 2.82, "dimensions_of_bonding": 3, "is_polar": false, "nearest_neighbours_Å": {"As–O": 1.69, "Tl–O": 2.04, "Pb–O": 2.32}, "neighbours": {"Tl": "6 O (2 at 2.04, 2 at 2.40 and 2 at 2.44 Å, the nearest two 180° apart)", "Pb": "7 O at 2.32 to 2.91 Å [2 more O at 3.09 Å]", "As": "4 O (2 at 1.69 and 2 at 1.71 Å) [AsO₄ tetrahedron, angles 105 to 113°]", "O1": "2 Tl at 2.04 Å (124° apart) and 1 Pb at 2.32 Å", "O2": "1 As at 1.71 Å, 1 Tl at 2.44 Å and 2 Pb at 2.60 and 2.75 Å", "O3": "1 As at 1.69 Å, 1 Tl at 2.40 Å (As–O–Tl 135°) and 1 Pb at 2.91 Å"}, "shortest_distances_of_other_pairs_Å": {"Tl–Tl": 3.61, "Tl–Pb": 3.74}, "lowest_mixture_of_other_formulas": [{"formula": "Pb3(AsO4)2", "space_group": "P2_1/c", "share_of_atoms": 0.542, "formation_energy_eV_per_atom": -1.453, "structure_is_from": "the Materials Project"}, {"formula": "TlAsO4", "space_group": "I4_1/a", "share_of_atoms": 0.25, "formation_energy_eV_per_atom": -1.122, "structure_is_from": "the Materials Project"}, {"formula": "Tl2O3", "space_group": "Ia-3", "share_of_atoms": 0.208, "formation_energy_eV_per_atom": -0.783, "structure_is_from": "the Materials Project"}], "energy_above_that_mixture_meV_per_atom": -12}, "notes_on_the_results": {"notes": ["Through its 6 O, Tl shares edges with 4 Pb, and corners with 2 Tl (Tl–O–Tl 124°) and 4 As. Through its 7 O, Pb shares edges with 4 Tl, 2 Pb and 1 As, and corners with 4 As. Through its 4 O, As shares an edge with 1 Pb, and corners with 4 Tl and 4 Pb.", "The formation energy is relative to hcp Tl, fcc Pb, black As (not its usual form) and O₂ molecules.", "The relaxed crystal is itself among the listed phases, one from Alexandria.", "No moments survive from a start with parallel spins.", "The band gap is indirect, from the zone-boundary point k = (0.5, 0.5, 0) to a point near k = (0.24, 0.05, −0.04). The least direct gap lies at a point near k = (0.2, 0, −0.02). Here k is in the reciprocal axes of the conventional cell."]}, "run_times": {"relaxation_and_ground_state": ["The learned potential PET-MAD, first guess at the structure, which DFT may not use (16 atoms): 17 s on 4 vCPUs (AMD EPYC).", "r²SCAN single point, 2 runs (16 atoms): 12 s (30 k-points) and 21 s (45 k-points, spin-polarised) on 4 vCPUs (Intel Xeon).", "r²SCAN single point (16 atoms, 180 k-points): 5 s on 16 vCPUs (AMD EPYC).", "r²SCAN relaxation (16 atoms, 45 k-points, 6 steps): 5 s on 16 vCPUs (AMD EPYC).", "r²SCAN single point with band energies, 2 runs (16 atoms, 45 k-points): 7 s (bands at 63 k-points) and 13 s (bands at 107 k-points) on 16 vCPUs.", "r²SCAN single point with band energies (16 atoms, 45 k-points, bands at 15 k-points): 14 s on 4 vCPUs (Intel Xeon).", "r²SCAN+SOC single point with band energies (16 atoms, 30 k-points, bands at 13 k-points): 7 s on 16 vCPUs (AMD EPYC).", "Together these used 14 vCPU-minutes."]}}